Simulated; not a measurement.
{"material": "amorphous Ta₄₃Hf₃₆Si₂₁ oxide", "family": "amorphous high-κ oxides", "design": {"base": "Ta", "second": "Hf", "second_percent": 36, "third": "Si", "third_percent": 21, "fourth": null, "fourth_percent": 0, "nitrogen": 0}, "nominal_atomic_percent": {"Hf": 11.2, "O": 68.9, "Si": 6.53, "Ta": 13.37}, "method": "One cell of this glass, which learned potentials quenched from the melt and DFT then relaxed. One cell's values scatter about the glass's. Springs kept the hot anions from pairing. So fast a quench leaves more disorder than a real glass has, and the composition may really crystallise or unmix. VASP then calculated the cells in r²SCAN+rVV10 at one k-point, without spin. A cell counts as relaxed if no force is over 0.15 eV/Å. A learned potential proposes how the ions follow a strain or a field, and directions in which it slides are pinned. That can leave one cell's modulus a fifth too high. The moduli are Voigt's averages, an upper bound. Neighbours are counted within 1.32 times the cation's usual distance to its three nearest anions, and their means are over the cations. The mean bond length averages each kind of bond's median. The formation energy is from the elements' crystals and molecules, whose runs had their own cutoff and k-meshes, with no correction. The electrons' responses are plain r²SCAN's. The spectrum is of independent electrons on a finer mesh, with the empty bands raised by HSE06's shift. Tauc's line is fitted where α is 30,000 to 200,000 per cm, and no gap is given where it ends well below the cells' lowest transitions. The index is at 633 nm, from ε∞ in a finite field, with that spectrum's dispersion.", "check_against_measurements": {"summary": "Against measurements on dense films and bulk glasses of oxides and oxynitrides, this method's mean error, and its root-mean-square error in a change, were: density 1% low and 5% (45 cases); Young's modulus 18% low and 21% (29 cases); index 1% high and 3% (34 cases); dielectric constant κ 3% low and 37% (76 cases); Tauc gap 13% low and 23% (31 cases, and 1 with no value). Over amorphous materials of all sorts, they were 1% high and 2% for 50 bond lengths, and 1% high and 13% for 53 coordination numbers. No formation energy or thermal conductivity was compared.", "properties": {"density": {"bar": "met", "least_change_taken_as_resolved": "12%"}, "Young's modulus": {"bar": "missed, with an error in a change of 21% (23% among films), against a bar of 11% and 64% for predicting no change", "least_change_taken_as_resolved": "26%"}, "refractive index": {"bar": "missed, with an error in a change of 4.1% among films, against a bar of 3.5% and 19% for predicting no change", "least_change_taken_as_resolved": "7%"}, "dielectric constant κ": {"bar": "missed, with an error in a change of 37% (45% among films), against a bar of 15% and 90% for predicting no change", "least_change_taken_as_resolved": "57%"}, "Tauc gap": {"bar": "missed, with an error in a change of 23%, against a bar of 9% and 39% for predicting no change", "least_change_taken_as_resolved": "26%"}, "mean bond length": {"bar": "missed, with an error in a change of 2.7% among films, against a bar of 2% and 22% for predicting no change", "least_change_taken_as_resolved": "4%"}, "mean coordination number": {"bar": "missed, with an error in a change of 13% (15% among films), against a bar of 10% and 69% for predicting no change", "least_change_taken_as_resolved": "17%"}}}, "atoms_in_the_cell": {"Hf": 11, "O": 71, "Si": 7, "Ta": 14}, "density_g_per_cm3": 6.83, "youngs_modulus_gpa": 75.667, "mean_coordination": 5.344, "mean_bond_length_angstrom": 1.938, "formation_energy_ev_per_atom": -3.194, "static_dielectric_constant": 13.514, "refractive_index": 1.944, "tauc_gap_ev": 4.849, "bulk_modulus_gpa": 65.445, "shear_modulus_gpa": 28.94, "electronic_dielectric_constant": 3.656, "hse06_gap_between_levels_at_gamma_ev": 4.95, "failures": [], "structure_from_the_learned_potential": {"cubic_cell_side_angstrom": 11.257, "positions_angstrom": {"Hf": [[10.935, 4.447, 9.653], [9.995, 3.561, 1.985], [3.114, 0.114, 1.57], [1.901, 3.405, 0.546], [7.561, 5.615, 7.162], [7.81, 8.853, 5.445], [6.19, 5.789, 4.624], [4.134, 3.832, 6.367], [2.707, 0.833, 5.731], [10.303, 8.048, 11.252], [4.869, 2.5, 3.389]], "O": [[3.714, 10.609, 6.433], [0.083, 5.041, 2.513], [9.905, 7.044, 1.621], [6.397, 8.663, 1.651], [6.085, 5.211, 0.089], [3.964, 9.996, 2.94], [2.786, 7.667, 10.519], [1.472, 0.533, 9.033], [6.641, 5.805, 2.686], [5.517, 5.189, 6.645], [3.882, 10.152, 0.273], [7.823, 4.821, 5.473], [10.901, 6.477, 9.97], [8.495, 1.947, 1.768], [9.118, 7.528, 4.619], [2.442, 1.472, 0.071], [8.502, 9.743, 7.036], [6.02, 9.743, 5.54], [6.326, 0.141, 10.875], [11.087, 3.764, 0.248], [0.732, 2.346, 2.105], [4.333, 3.387, 8.357], [4.886, 4.286, 4.342], [9.257, 3.532, 9.218], [1.319, 2.968, 4.687], [9.943, 0.384, 8.224], [2.382, 5.317, 0.379], [4.395, 6.076, 9.175], [7.036, 2.651, 10.659], [2.827, 1.213, 3.528], [0.751, 0.444, 5.372], [11.136, 7.905, 6.242], [8.432, 10.46, 9.919], [10.656, 0.845, 11.026], [7.552, 1.703, 8.252], [9.469, 9.713, 1.165], [8.883, 0.82, 5.323], [1.268, 10.678, 1.963], [10.8, 9.025, 8.832], [8.021, 9.992, 3.823], [1.458, 3.415, 9.636], [4.338, 2.06, 5.356], [1.034, 7.348, 1.183], [4.881, 1.261, 1.658], [0.256, 9.755, 11.037], [4.581, 8.235, 7.262], [6.936, 7.186, 6.147], [3.628, 7.26, 1.704], [0.358, 7.432, 3.667], [6.601, 1.477, 3.685], [5.135, 7.498, 4.154], [3.411, 9.588, 8.983], [10.865, 5.535, 5.21], [6.862, 4.308, 8.778], [6.157, 3.36, 1.871], [2.46, 4.864, 6.172], [6.033, 8.966, 10.285], [9.977, 2.911, 3.893], [2.99, 3.418, 2.44], [2.51, 2.143, 7.248], [4.304, 0.915, 9.333], [10.191, 0.406, 3.066], [8.47, 4.58, 1.262], [8.387, 8.038, 10.85], [7.398, 11.085, 1.67], [1.743, 7.317, 7.989], [10.819, 2.817, 6.591], [0.264, 5.171, 7.793], [3.867, 3.397, 10.699], [9.24, 6.592, 7.808], [5.986, 10.466, 8.034]], "Si": [[2.498, 6.877, 0.609], [1.867, 2.548, 3.234], [0.035, 6.622, 2.298], [7.751, 2.97, 9.235], [6.889, 4.8, 1.475], [5.054, 9.746, 6.797], [10.621, 7.155, 4.91]], "Ta": [[8.06, 11.082, 8.252], [10.544, 1.631, 5.14], [8.209, 0.504, 3.434], [6.711, 1.538, 0.975], [3.373, 7.712, 8.685], [10.828, 11.026, 1.35], [10.968, 7.346, 8.047], [2.888, 2.093, 9.201], [11.171, 10.982, 9.513], [0.658, 4.351, 6.132], [5.115, 4.535, 9.853], [7.424, 9.521, 0.246], [4.826, 10.419, 9.94], [4.804, 8.404, 2.605]]}}, "structure_relaxed_by_dft": {"cubic_cell_side_angstrom": 11.233, "positions_angstrom": {"Hf": [[10.919, 4.451, 9.651], [9.959, 3.549, 2.004], [3.123, 0.078, 1.566], [1.892, 3.386, 0.55], [7.531, 5.588, 7.159], [7.761, 8.808, 5.407], [6.156, 5.785, 4.634], [4.113, 3.804, 6.336], [2.675, 0.831, 5.72], [10.363, 8.086, 11.232], [4.84, 2.499, 3.379]], "O": [[3.694, 10.611, 6.446], [0.078, 5.025, 2.528], [9.891, 7.055, 1.601], [6.427, 8.647, 1.608], [6.053, 5.191, 0.091], [3.996, 9.982, 2.941], [2.761, 7.652, 10.482], [1.489, 0.562, 8.962], [6.575, 5.823, 2.68], [5.492, 5.167, 6.639], [3.908, 10.093, 0.279], [7.794, 4.806, 5.45], [10.904, 6.477, 9.968], [8.522, 1.932, 1.77], [9.055, 7.461, 4.591], [2.425, 1.447, 0.082], [8.491, 9.647, 7.006], [6.014, 9.775, 5.519], [6.302, 0.144, 10.873], [11.064, 3.771, 0.273], [0.686, 2.268, 2.094], [4.327, 3.377, 8.337], [4.838, 4.28, 4.335], [9.242, 3.524, 9.23], [1.296, 2.92, 4.69], [9.955, 0.378, 8.105], [2.402, 5.296, 0.386], [4.374, 6.065, 9.145], [7.049, 2.63, 10.661], [2.796, 1.171, 3.523], [0.724, 0.414, 5.41], [11.062, 7.897, 6.236], [8.423, 10.498, 9.852], [10.634, 0.893, 10.949], [7.542, 1.71, 8.217], [9.5, 9.756, 1.145], [8.797, 0.789, 5.367], [1.272, 10.645, 1.998], [10.769, 9.012, 8.856], [8.003, 9.937, 3.781], [1.453, 3.414, 9.624], [4.33, 2.03, 5.329], [1.047, 7.332, 1.191], [4.851, 1.259, 1.652], [0.315, 9.814, 11.016], [4.562, 8.236, 7.231], [6.893, 7.16, 6.161], [3.649, 7.251, 1.699], [0.335, 7.43, 3.669], [6.584, 1.468, 3.62], [5.189, 7.548, 4.166], [3.396, 9.576, 8.969], [10.834, 5.512, 5.202], [6.833, 4.276, 8.765], [6.149, 3.355, 1.886], [2.449, 4.861, 6.153], [6.068, 8.943, 10.218], [9.939, 2.862, 3.917], [2.945, 3.379, 2.443], [2.508, 2.193, 7.202], [4.3, 0.912, 9.306], [10.174, 0.381, 3.114], [8.445, 4.591, 1.297], [8.449, 8.066, 10.785], [7.419, 11.059, 1.654], [1.712, 7.31, 7.954], [10.782, 2.803, 6.616], [0.25, 5.17, 7.788], [3.842, 3.361, 10.678], [9.206, 6.55, 7.814], [5.976, 10.456, 8.015]], "Si": [[2.511, 6.864, 0.609], [1.825, 2.492, 3.233], [0.027, 6.612, 2.301], [7.74, 2.955, 9.226], [6.857, 4.807, 1.483], [5.042, 9.749, 6.778], [10.568, 7.13, 4.902]], "Ta": [[8.071, 11.063, 8.157], [10.483, 1.588, 5.193], [8.206, 0.483, 3.435], [6.697, 1.531, 1.0], [3.351, 7.697, 8.646], [10.844, 11.086, 1.347], [10.928, 7.329, 8.045], [2.889, 2.094, 9.177], [11.154, 10.991, 9.461], [0.653, 4.332, 6.133], [5.085, 4.52, 9.823], [7.451, 9.515, 0.217], [4.84, 10.388, 9.901], [4.845, 8.396, 2.583]]}}, "run_times": ["melt and quench on the learned potential PET-MAD-S 1.6 (with VASP's single points, to correct its pressure), 6 runs (96 to 103 atoms): 8,028 to 10,809 s each on 4 vCPUs (AMD EPYC).", "r²SCAN+rVV10 relaxation in VASP, 6 runs (96 to 103 atoms): 424 to 1,534 s each on 16 vCPUs (AMD EPYC, Intel Xeon).", "r²SCAN response to a field in VASP, 4 runs (96 to 103 atoms): 1,162 to 3,221 s each on 16 vCPUs (AMD EPYC, Intel Xeon).", "r²SCAN+rVV10 force constants in VASP, 4 runs (96 to 103 atoms): 691 to 1,196 s each on 16 vCPUs (AMD EPYC, Intel Xeon).", "r²SCAN+rVV10 elastic constants in VASP, 6 runs (96 to 103 atoms): 841 to 1,343 s each on 16 vCPUs (AMD EPYC, Intel Xeon).", "HSE06 levels in VASP, 4 runs (96 to 103 atoms): 211 to 496 s each on 16 vCPUs (AMD EPYC, Intel Xeon).", "r²SCAN optical spectrum in VASP, 4 runs (96 to 103 atoms): 709 to 957 s each on 16 vCPUs (AMD EPYC, Intel Xeon).", "r²SCAN response to a field in VASP (again, by damped steps, as the Born charges had missed their sum rule), 2 runs (96 to 103 atoms): 1,661 to 2,785 s each on 16 vCPUs (Intel Xeon)."]}